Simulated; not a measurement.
{"formula": "Zr3Mn", "space_group": "P4/mmm", "property": "relaxed structure and formation energy", "method": {"name": "r²SCAN", "program": "dft", "known_error": "On magnetic metals in our tests, it missed measured formation enthalpies by 0.08 eV per atom and volumes by 2% on average. Its competing phases and elements may have used any of our builds. Put on one zero, their energies agreed within 0.13 meV per atom in nine of ten, but about one magnetic run in fifty ended in another state."}, "notes": ["A learned potential took the relaxation's first steps, and DFT finished it. No distortion of lower symmetry was looked for, except any that an order of spins or orbitals brings, so the crystal may be unstable against one.", "The hull is built from a list of measured and predicted phases of these elements, in the same method. Most of those were relaxed by a learned potential and then loosely by DFT, which in a few left the potential's cell as it was.", "In our tests the cohesive energies of 22 transition metals missed by 0.4 eV per atom on average, and a compound carries its elements' errors in proportion.", "The states at the Fermi level are averaged over about 0.1 eV.", "A label such as Zr1 counts that element's sites, in the structure's order.", "The formation energy is relative to ω-Zr (lower in r²SCAN than its usual form) and antiferromagnetic δ-Mn (lower in r²SCAN than its usual form).", "r²SCAN can give a metal moments that are too large, or that the real one lacks, and can choose the wrong order."], "structure": {"cell": {"a": 3.166, "c": 8.481}, "sites": [["Zr", "1a", 0, 0, 0], ["Zr", "2h", 0.5, 0.5, 0.2712], ["Mn", "1b", 0, 0, 0.5]], "relaxed_in": "r²SCAN", "before_relaxation": {"source": "a calculated one from the Alexandria database", "space_group": "P4/mmm", "cell": {"a": 3.247, "c": 7.45}, "sites": [["Zr", "1a", 0, 0, 0], ["Zr", "2h", 0.5, 0.5, 0.2922], ["Mn", "1b", 0, 0, 0.5]]}}, "values": {"formation_energy_eV_per_atom": 0.013, "energy_above_hull_meV_per_atom": 77, "cohesive_energy_eV_per_atom": 5.06, "band_gap_eV": 0.0, "states_at_fermi_level_per_eV_per_atom": 0.99, "unenhanced_sommerfeld_coefficient_mJ_per_K2_per_mol_of_atoms": 2.34, "density_g_per_cm3": 6.42, "volume_Å3_per_atom": 21.25, "magnetic_order": "antiferromagnetic", "kind_of_order_is_decided_in_this_method": true, "net_moment_μB_per_formula_unit": 0.0, "dimensions_of_bonding": 3, "is_polar": false, "nearest_neighbours_Å": {"Zr–Mn": 2.96, "Zr–Zr": 3.17}, "neighbours": {"Zr1": "12 Zr (4 at 3.17 and 8 at 3.21 Å) [cuboctahedron]", "Zr2": "4 Mn at 2.96 Å and 8 Zr (4 at 3.17 and 4 at 3.21 Å) [cuboctahedron]", "Mn": "8 Zr at 2.96 Å and 4 Mn at 3.17 Å [cuboctahedron]"}, "lowest_mixture_of_other_formulas": [{"formula": "Zr", "share_of_atoms": 0.625}, {"formula": "ZrMn2", "space_group": "P6_3/mmc", "share_of_atoms": 0.375, "formation_energy_eV_per_atom": -0.171, "structure_is_from": "the Materials Project"}], "energy_above_that_mixture_meV_per_atom": 77}, "notes_on_the_results": {"notes": ["Another structure of this formula, one built by analogy with a form of Zr₃Fe, in space group Cmcm, is level with the crystal, and has nearly the same volume."]}, "run_times": {"relaxation_and_ground_state": ["The learned potential PET-OMat, first guess at the structure, which DFT may not use (4 atoms): 10 s on 4 vCPUs (AMD EPYC).", "r²SCAN single point, 15 runs (spin-polarised): from 3 s (4 atoms, 147 k-points) to 19 s (8 atoms, 484 k-points) on 4 vCPUs (AMD EPYC), summing to 2.3 min.", "r²SCAN single point (16 atoms, 96 k-points, spin-polarised, light settings): 6 s on 16 vCPUs (AMD EPYC).", "r²SCAN relaxation, 2 runs (4 atoms, spin-polarised): 11 s (432 k-points, 4 steps) and 25 s (486 k-points, 11 steps) on 4 vCPUs (AMD EPYC).", "r²SCAN relaxation, 2 runs (spin-polarised): 13 s (8 atoms, 484 k-points, 4 steps) and 52 s (4 atoms, 2,420 k-points, 6 steps) on 16 vCPUs (Intel Xeon).", "r²SCAN single point with band energies (8 atoms, 484 k-points, bands at 162 k-points, spin-polarised): 11 s on 16 vCPUs (AMD EPYC).", "Together these used 34 vCPU-minutes."]}}